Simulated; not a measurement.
{"formula": "Pr2Ga", "space_group": "Pnma", "property": "plasma frequency and Fermi velocity", "method": {"name": "r²SCAN", "program": "Our DFT code and BoltzTraP2 26.3.1", "known_error": "In our tests on 28 metals, its plasma frequencies missed the measured ones by 13% in the median and were mostly too high, most of all in the magnets Fe and FeSn, at 1.7 and 2.6 times the measured."}, "notes": ["BoltzTraP2 interpolated the bands from 715 irreducible k-points. The sums over the Fermi surface are at 300 K, without spin–orbit coupling. The plasma frequency is Drude's, unscreened. All electrons are taken to have one mean free path λ, which isn't calculated. Correlations that make electrons heavier are left out.", "The remaining notes are on the crystal's structure and ground state.", "Pr is calculated as trivalent, with its 4f electrons held in the core, so their moment and levels are left out. Its PAW file is pslibrary's, regenerated with an added f projector that was set by agreement with VASP."], "caution": "The crystal's structure or ground state is in some doubt; see the notes after the results.", "values": {"plasma_frequency_eV": 2.32, "rms_fermi_velocity_1e5_m_per_s": 2.63, "resistivity_times_mean_free_path_1e-16_ohm_m2": 25.6, "lowest_plasma_frequency_eV": 1.9, "highest_plasma_frequency_eV": 2.71, "resistivity_times_mean_free_path_along_best_axis_1e-16_ohm_m2": 19.9, "resistivity_times_mean_free_path_along_worst_axis_1e-16_ohm_m2": 34.3}, "structure": {"cell": {"a": 6.795, "b": 5.227, "c": 9.78}, "sites": [["Pr", "4c", 0.0078, 0.25, 0.1916], ["Pr", "4c", 0.1874, 0.25, 0.5839], ["Ga", "4c", 0.217, 0.25, 0.9024]], "relaxed_in": "r²SCAN", "starting_structure": "a calculated one from the Materials Project"}, "ground_state": {"method": "r²SCAN", "program": "our DFT code", "energy_above_hull_meV_per_atom": 18, "magnetic_order_without_4f_moments": "none"}, "notes_on_the_results": {"notes": ["The plasma frequency is 2.71 eV along c, 2.28 along b and 1.90 along a, with a root mean square of 2.32. On their own k-mesh, these sums have 0.86 states per eV and atom at the Fermi level.", "The resistivity times λ is 19.9 × 10⁻¹⁶ Ω m² along c, 26.4 along b and 34.3 along a, with a harmonic mean of 25.6.", "The remaining notes are on the crystal's structure and ground state.", "Learned potentials relaxed some other structures of this formula and put them higher, and DFT didn't calculate them, so one may still be lower."]}, "run_times": {"this_property": ["Our DFT code, r²SCAN single point with band energies, 7 runs (12 atoms, 120 k-points): from 15 s (bands at 52 k-points) to 38 s (bands at 715 k-points) on 16 vCPUs (AMD EPYC), summing to 2.7 min.", "BoltzTraP2, band interpolation and Boltzmann transport, 4 runs (12 atoms, 10 bands): from 4 s (52 irreducible k-points) to 5 s (715 irreducible k-points) on 4 vCPUs (AMD EPYC), summing to 17 s.", "Together these used 44 vCPU-minutes."]}}